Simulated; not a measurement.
{"formula": "AgZn2InTe4", "space_group": "I-42m", "property": "band gap under pressure", "method": {"name": "r²SCAN+rVV10, from cells of slightly less and more volume with the shape and atoms relaxed, at 0 K", "program": "dft", "known_error": "In our tests of r²SCAN on nine mostly stiff crystals without moments, the gap's dE/d ln V was on average 1.0 eV from the measured one and its dE/dP 7 meV per GPa, though a soft crystal's error per GPa can be many times that."}, "notes": ["The slopes leave out spin–orbit coupling, which can change them.", "The remaining notes are on the crystal's structure and ground state.", "r²SCAN+rVV10 puts Cu's and Ag's filled d levels too high, so such a compound's gap is typically 0.6 to 1.1 eV too narrow, and can close.", "With spin–orbit coupling a gap in r²SCAN+rVV10 is usually too narrow, so it needn't be nearer the real one than the gap without."], "values": {"gap_slope_with_pressure_meV_per_GPa": 72.9, "gap_slope_with_log_volume_eV": -3.54, "least_direct_gap_slope_with_log_volume_eV": -3.54, "hydrostatic_bulk_modulus_GPa": 48.5}, "structure": {"cell": {"a": 6.259, "c": 12.528}, "sites": [["Ag", "2a", 0, 0, 0], ["Zn", "4d", 0, 0.5, 0.25], ["In", "2b", 0, 0, 0.5], ["Te", "8i", 0.2472, 0.2472, 0.1335]], "relaxed_in": "r²SCAN+rVV10", "starting_structure": "a calculated one from the Materials Project"}, "ground_state": {"method": "r²SCAN+rVV10", "program": "dft", "energy_above_hull_meV_per_atom": 10, "band_gap_eV": 1.08, "band_gap_with_spin_orbit_eV": 0.84, "magnetic_order": "none"}, "notes_on_the_results": {"notes": ["With 2% less and more volume (steps of 0.02 in ln V), and the shape and atoms relaxed, the pressure changes by +1.02 and −0.92 GPa, which is a bulk modulus of 48.5 GPa. Each 1% of volume changes a by 0.35% and c by 0.31%.", "The r²SCAN+rVV10 gap changes by +71 meV when squeezed and by −70 meV when stretched, so dE/d ln V is −3.54 eV and dE/dP is 72.9 meV per GPa.", "The gap stays direct, so the least direct gap has nearly the same slope."]}, "run_times": {"this_property": ["r²SCAN+rVV10 relaxation in a fixed cell, 5 runs (8 atoms, 147 k-points): from 15 s (1 step) to 33 s (3 steps) on 16 vCPUs, summing to 2.2 min.", "r²SCAN+rVV10 single point with band energies, 3 runs (8 atoms, 36 k-points, bands at 31 k-points): 17 to 19 s each on 4 vCPUs (AMD EPYC), summing to 54 s.", "Together these used 38 vCPU-minutes."]}}